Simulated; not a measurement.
{"formula": "Ti4Cr2Ga3C3", "space_group": "C2/c", "property": "orbital make-up of the electronic states", "method": {"name": "r²SCAN, with Löwdin's projections of the states", "program": "our DFT code", "known_error": "In our tests on 61 crystals, our DFT code and VASP agreed within 0.05 eV on a centre and 1 point on a share nine times in ten, but another choice of orbitals often changes a share by 10 to 60% of itself, and typically moves a centre by 0.1 eV, or by 0.3 for an early metal's d and 0.7 for a metal's p."}, "notes": ["Our DFT code projects the states on free atoms' orbitals, made orthogonal by Löwdin's method, and our own script averages over energy, so counts and shares are approximate.", "A shell's centre is the mean energy of the middle 80% of its filled states, over all its element's atoms, and its marks are the means around their 10% and 90% points. Its count includes its share of the bonds, so a formally empty shell has one too.", "Energies are from the Fermi level, and states are counted down to −17 eV. A shell may have gaps between its marks, so its centre is a mean and needn't be a level. Weight in a distant band can pull a mark far out, and the centre too.", "Densities of states are of both spins, and are converged to about 5%, except beside narrow peaks and in dips. Those at the Fermi level are averaged over about 0.1 eV, so beside a steep edge they take in its tail.", "The rest of the states lies in shells that aren't named, such as most elements' outer s, or in no orbital, as between the atoms. Most metals' empty p shells aren't projected on, so their neighbours' counts and shares take in part of that weight.", "The remaining notes are on the crystal's structure and ground state.", "r²SCAN puts the magnetic metals Cr, Fe and Co too low in energy beside many of their compounds, so one that has been made can seem unstable, most of all where that element is among its competing phases.", "r²SCAN can give a metal moments that are too large, or that the real one lacks, and can choose the wrong order."], "values": {"filled_shells": {"Ti 3d": {"electrons_per_atom": 2.8, "centre_eV": -2.69, "lower_mark_eV": -7.0, "upper_mark_eV": -0.6}, "Cr 3d": {"electrons_per_atom": 5.0, "centre_eV": -2.58, "lower_mark_eV": -5.9, "upper_mark_eV": -0.7}, "Ga 4s": {"electrons_per_atom": 1.2, "centre_eV": -6.4, "lower_mark_eV": -9.3, "upper_mark_eV": -2.8}, "Ga 4p": {"electrons_per_atom": 2.3, "centre_eV": -3.15, "lower_mark_eV": null, "upper_mark_eV": -1.1}, "C 2p": {"electrons_per_atom": 3.3, "centre_eV": -4.09, "lower_mark_eV": -5.5, "upper_mark_eV": -2.5}}, "states_at_the_fermi_level_per_eV_per_atom": 0.36, "mean_states_per_eV_per_atom_in_ranges_from_the_fermi_level": {"−1.5 to 0 eV": 0.46, "−0.3 to 0 eV": 0.28, "0 to 0.3 eV": 0.54, "0 to 1.5 eV": 0.61}, "shares_at_the_fermi_level_percent": {"Ti 3d": 55, "Cr 3d": 30, "Ga 4p": 9, "C 2p": 3, "Ga 4s": 1, "the rest": 3}, "states_at_the_fermi_level_per_eV_per_atom_of_its_element": {"Ti 3d": 0.59, "Cr 3d": 0.64, "Ga 4s": 0.013, "Ga 4p": 0.12, "C 2p": 0.04}}, "structure": {"cell": {"a": 9.009, "b": 5.205, "c": 13.335, "beta": 103.03}, "sites": [["Ti", "8f", 0.1136, 0.081, 0.0902], ["Ti", "8f", 0.2187, 0.0846, 0.4098], ["Cr", "8f", 0.058, 0.4152, 0.9194], ["Ga", "4e", 0, 0.8877, 0.25], ["Ga", "8f", 0.1523, 0.4311, 0.2493], ["C", "4c", 0.25, 0.25, 0], ["C", "8f", 0.0824, 0.2527, 0.5]], "relaxed_in": "r²SCAN", "starting_structure": "a calculated one from the Open Quantum Materials Database"}, "ground_state": {"method": "r²SCAN", "program": "our DFT code", "energy_above_hull_meV_per_atom": 56, "magnetic_order": "antiferromagnetic"}, "notes_on_the_results": {"notes": ["Part of Ga 4p lies far down, among the s bands, which pull its lower mark down to −7.8 eV, so that isn't given as a value.", "Within 1.5 eV of the Fermi level the density of states, per eV and atom and averaged over about 0.1 eV, is highest (0.76) at +1.20 eV. Within 1.5 eV of the Fermi level it is lowest (0.26) at −0.20 eV."]}, "run_times": {"this_property": ["Our DFT code, r²SCAN single point with density of states (24 atoms, 8×8×8 k-mesh, 15×15×15 k-mesh for the density of states, spin-polarised): 16 min on 16 vCPUs (AMD EPYC)."]}}